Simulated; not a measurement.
{"formula": "CaCo2As2", "space_group": "I4/mmm", "property": "relaxed structure and formation energy", "method": {"name": "r²SCAN", "program": "dft", "known_error": "On magnetic metals in our tests, it missed measured formation enthalpies by 0.08 eV per atom and volumes by 2% on average. Its competing phases and elements may have used any of our builds. Put on one zero, their energies agreed within 0.13 meV per atom in nine of ten, but about one magnetic run in fifty ended in another state."}, "notes": ["A learned potential took the relaxation's first steps, and DFT finished it. No distortion of lower symmetry was looked for, except any that an order of spins or orbitals brings, so the crystal may be unstable against one.", "The hull is built from a list of measured and predicted phases of these elements, in the same method. Most of those were relaxed by a learned potential and then loosely by DFT, which in a few left the potential's cell as it was.", "In our tests the cohesive energies of 22 transition metals missed by 0.4 eV per atom on average, and a compound carries its elements' errors in proportion.", "The states at the Fermi level are averaged over about 0.1 eV.", "Our list of phases has no other structure of this formula, so none was compared.", "r²SCAN puts the magnetic metals Cr, Fe and Co too low in energy beside many of their compounds, so one that has been made can seem unstable, most of all where that element is among its competing phases. In our tests, the formation energies of CoSb, Co₂P, Zr₂Co, HfCo₂, FeGe, FeSi and Cr₃Si lay about 0.1 to 0.2 eV per atom above measured ones, but those of Pt's alloys with Cr or Fe (CrPt₃, FePt, FePt₃ and Fe₃Pt) lay about as far below.", "r²SCAN can give a metal moments that are too large, or that the real one lacks, and can choose the wrong order."], "structure": {"cell": {"a": 4.005, "c": 10.099}, "sites": [["Ca", "2a", 0, 0, 0], ["Co", "4d", 0, 0.5, 0.25], ["As", "4e", 0, 0, 0.3638]], "relaxed_in": "r²SCAN", "before_relaxation": {"source": "a calculated one from the Materials Project", "space_group": "I4/mmm", "cell": {"a": 4.009, "c": 10.094}, "sites": [["Ca", "2a", 0, 0, 0], ["Co", "4d", 0, 0.5, 0.25], ["As", "4e", 0, 0, 0.3635]]}}, "values": {"formation_energy_eV_per_atom": -0.597, "energy_above_hull_meV_per_atom": 1, "cohesive_energy_eV_per_atom": 4.05, "band_gap_eV": 0.0, "states_at_fermi_level_per_eV_per_atom": 0.43, "unenhanced_sommerfeld_coefficient_mJ_per_K2_per_mol_of_atoms": 1.02, "density_g_per_cm3": 6.31, "volume_Å3_per_atom": 16.2, "magnetic_order": "ferromagnetic", "kind_of_order_is_decided_in_this_method": true, "net_moment_μB_per_formula_unit": 1.66, "dimensions_of_bonding": 3, "is_polar": false, "nearest_neighbours_Å": {"Co–As": 2.31, "Ca–As": 3.15}, "neighbours": {"Ca": "8 As at 3.15 Å [distorted CaAs₈ cube; 2 more As at 3.67 Å]", "Co": "4 As at 2.31 Å and 4 Co at 2.83 Å [CoAs₄ tetrahedron, angles 104 to 120°]", "As": "4 Co at 2.31 Å, 1 As at 2.75 Å and 4 Ca at 3.15 Å"}, "shortest_distances_of_other_pairs_Å": {"Ca–Co": 3.22}, "lowest_mixture_of_other_formulas": [{"formula": "CaAs", "space_group": "P-62m", "share_of_atoms": 0.4, "formation_energy_eV_per_atom": -1.288, "structure_is_from": "the Materials Project"}, {"formula": "CoAs2", "space_group": "P2_1/c", "share_of_atoms": 0.3, "formation_energy_eV_per_atom": -0.277, "structure_is_from": "the Materials Project"}, {"formula": "Co", "share_of_atoms": 0.3}], "energy_above_that_mixture_meV_per_atom": 1}, "measured": ["The measured magnetic order is antiferromagnetic, in a collinear A-type pattern, by magnetisation measurements, on single crystals of CaCo₁.₈₆As₂ (quoted by Dhaka et al., arXiv:2107.04961, 2021).", "The measured direction of the moments is along c, on a single crystal (quoted by Goetsch et al., arXiv:1211.3705, 2012).", "A real order can be non-collinear, or repeat over a longer distance than any of the few arrangements that are calculated."], "notes_on_the_results": {"notes": ["Through its 8 As, Ca shares faces with 4 Ca, edges with 4 Ca and 8 Co, and corners with 16 Co. Through its 4 As, Co shares edges with 4 Ca and 4 Co, and corners with 8 Ca and 4 Co (Co–As–Co 120°).", "The formation energy is relative to fcc Ca, ferromagnetic fcc Co (lower in r²SCAN than its usual form) and black As (not its usual form).", "The relaxed crystal is itself among the listed phases, one from the Materials Project, and the Materials Project or the COD lists a sample in its space group."]}, "run_times": {"relaxation_and_ground_state": ["r²SCAN single point, 9 runs: from 5 s (5 atoms, 576 k-points, light settings) to 20 s (5 atoms, 1,152 k-points, spin-polarised) on 4 vCPUs (AMD EPYC), summing to 2.1 min.", "r²SCAN single point, 5 runs (spin-polarised): from 8 s (10 atoms, 288 k-points, light settings) to 14 s (20 atoms, 144 k-points, light settings) on 16 vCPUs (AMD EPYC), summing to 51 s.", "r²SCAN relaxation (5 atoms, 512 k-points, spin-polarised, 6 steps): 20 s on 4 vCPUs (AMD EPYC).", "r²SCAN relaxation, 3 runs (spin-polarised): from 9 s (5 atoms, 1,152 k-points, 4 steps) to 15 s (10 atoms, 576 k-points, 5 steps) on 16 vCPUs (AMD EPYC), summing to 38 s.", "r²SCAN single point (5 atoms, 576 k-points, spin-polarised, light settings): 30 s on 4 vCPUs (AMD EPYC).", "r²SCAN single point with band energies (5 atoms, 1,152 k-points, bands at 284 k-points, spin-polarised): 18 s on 16 vCPUs (AMD EPYC).", "Together these used 40 vCPU-minutes."]}}